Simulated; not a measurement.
{"formula": "Mg6Ag2Zn", "space_group": "Immm", "property": "optical response and colour of a metal", "method": {"name": "r²SCAN", "program": "dft", "known_error": "In our tests on 21 metals, its reflectance near 633 nm missed the measured one by 4 percentage points in the median, but by 19 to 28 in copper, TiN and AuAl₂, and in an earlier test by 38 in VN."}, "notes": ["The spectrum is that of independent particles, without local fields or spin–orbit coupling. The free electrons' damping isn't calculated, but taken as 0.1 eV. The transitions between bands are smeared by 0.1 eV, and their lifetimes, which would smooth peaks and dips, are left out.", "A reflectance is a flat surface's at normal incidence, and the colour is that of its mirror reflection in daylight. They and ε are means over polarisations. The film is free-standing and has that mean ε, and the sunlight is AM1.5G. The sphere is far smaller than the wavelength, and a value for a range is a mean over photon energy.", "r²SCAN puts the filled d bands of Ag too high, so any transitions from them begin too low, in a true metal by some tenths of an eV.", "The lowest plasmon is taken as the first energy at which ε₁ rises through zero with an ε₂ under 2, or under 5 if that zero is sharp. The strongest peak of energy loss can lie far higher. Over 8 eV ε₁ often grazes zero, so the plasmon can be many eV wide, and another zero could have counted. Its energy hasn't been tested against measurement."], "structure": {"cell": {"a": 8.454, "b": 9.068, "c": 9.471}, "sites": [["Mg", "8l", 0, 0.218, 0.1653], ["Mg", "8m", 0.3124, 0, 0.253], ["Mg", "8n", 0.3172, 0.2814, 0], ["Ag", "4e", 0.1682, 0, 0], ["Ag", "4i", 0, 0, 0.3555], ["Zn", "2b", 0, 0.5, 0.5], ["Zn", "2d", 0.5, 0, 0.5]], "relaxed_in": "r²SCAN", "starting_structure": "a guess, made by putting other elements into a known structure and scaling its cell"}, "values": {"unscreened_plasma_energy_of_free_electrons_eV": 5.21, "least_unscreened_plasma_energy_over_polarisations_eV": 4.79, "polarisation_of_plasmon_and_onset": "along c", "lowest_plasmon_eV": 9.93, "interband_onset_eV": null, "reflectance_percent": {"450 nm": 85, "550 nm": 85, "633 nm": 84, "650 nm": 83}, "permittivity_at_633_nm": {"ε1": -28, "ε2": 17}, "interband_ε2": {"0.5 eV": 141, "0.75 eV": 107, "1 eV": 72, "1.25 eV": 41, "1.5 eV": 29, "2 eV": 16, "3 eV": 4.2, "5 eV": 1.0}, "plasmonic_quality_−ε1/ε2_at_633_nm": 1.6, "colour_CIELAB": {"L*": 94, "a*": -1, "b*": 0, "C*": 1}, "sunlight_absorbed_by_an_opaque_piece_percent": 16, "daylight_through_a_10_nm_film_percent": 21, "width_of_hyperbolic_range_eV": 0.0, "absorption_of_a_small_sphere_in_water_um2_per_um3": {"400 to 700 nm": 7.7, "700 to 1350 nm": 1.9}, "mean_interband_ε2_from_800_to_2500_nm": 74}, "ground_state": {"method": "r²SCAN", "program": "dft", "energy_above_hull_meV_per_atom": 54, "magnetic_order": "none"}, "notes_on_the_results": {"notes": ["The free electrons' plasma energy is 5.21 eV (4.8 along a, 5.1 along b and 5.7 along c). The plasmon is given for light polarised along c, where the crystal conducts best. With the transitions between bands, the lowest plasmon lies at 9.93 eV, where that polarisation's ε₁ rises through zero and ε₂, with the free electrons' part, is 0.57.", "For light polarised along c, the ε₂ of the transitions between bands is already over 1 at 0.3 eV, the lowest energy that is looked at, so no onset is given. But it falls under 1 higher up. Counting only energies below 5 eV, it stays there longest from 4.69 eV, and that stretch lasts up to 20 eV, as far as is looked. A clear window, in which it stays under 1 just above the plasmon, is looked for only where the plasmon lies under 5 eV.", "At 633 nm, depending on the polarisation, it reflects 83% along a, 82% along b and 86% along c, a contrast of 5 points by the unrounded values.", "The absorption of a small sphere of it in water has no strong, clear peak between 0.5 and 5 eV, but rises to 504 μm² per μm³ by 5 eV. The sphere's plasmon needs ε₁ near −3.5 and a small ε₂."]}, "run_times": {"this_property": ["r²SCAN single point with independent-particle optics (18 atoms, 192 k-points, 48-point k-mesh for the optics, 216 bands, k·p interpolation between the k-points): 69 s on 16 vCPUs (Intel Xeon)."]}}